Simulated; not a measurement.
{"formula": "La4Mg7Sn6", "space_group": "C2/m", "property": "relaxed structure and formation energy", "method": {"name": "r²SCAN", "program": "dft", "known_error": "On alloys and other crystals with few anions or none in our tests, it missed measured formation enthalpies by 0.05 eV per atom and volumes by 1.5% on average. Its competing phases and elements may have used any of our builds. Put on one zero, their energies agreed within 0.13 meV per atom in nine of ten, but about one magnetic run in fifty ended in another state."}, "notes": ["A learned potential took the relaxation's first steps, and DFT finished it. No distortion of lower symmetry was looked for, except any that an order of spins or orbitals brings, so the crystal may be unstable against one.", "The values with spin–orbit coupling rest on a further run, with no atom moved and the spins started along c. All the others leave it out.", "The hull is built from a list of measured and predicted phases of these elements, in the same method. Most of those were relaxed by a learned potential and then loosely by DFT, which in a few left the potential's cell as it was.", "The states at the Fermi level are averaged over about 0.1 eV.", "A label such as La1 counts that element's sites, in the structure's order.", "The formation energy is relative to double hcp La, hcp Mg and grey Sn.", "Our list of phases has no other structure of this formula, so none was compared.", "r²SCAN puts grey tin, the reference for Sn, about 0.1 eV per atom too far below white tin, the metal (against the real difference in Mehl et al., arXiv:2010.07168). So a metal's formation energy can be about 0.1 eV too high for each Sn atom, as our fit to measured intermetallics also finds, with a wide scatter. That changes its energy above the hull only where elemental Sn is a competing phase."], "caution": "Some of these results are doubtful; see the notes after them.", "values": {"formation_energy_eV_per_atom": -0.622, "energy_above_hull_meV_per_atom": 0, "cohesive_energy_eV_per_atom": 3.4, "band_gap_eV": 0.0, "states_at_fermi_level_per_eV_per_atom": 0.39, "unenhanced_sommerfeld_coefficient_mJ_per_K2_per_mol_of_atoms": 0.93, "density_g_per_cm3": 5.09, "volume_Å3_per_atom": 27.61, "magnetic_order": "ferromagnetic", "kind_of_order_is_decided_in_this_method": false, "net_moment_μB_per_formula_unit": 0.63, "formation_energy_with_spin_orbit_eV_per_atom": -0.625, "band_gap_with_spin_orbit_eV": 0.0, "states_at_fermi_level_with_spin_orbit_per_eV_per_atom": 0.4, "dimensions_of_bonding": 3, "is_polar": false, "nearest_neighbours_Å": {"Mg–Sn": 2.79, "La–Sn": 3.32}, "neighbours": {"La1": "6 Sn (2 at 3.32, 3 at 3.37 and 1 at 3.50 Å) and 8 Mg at 3.75 to 4.01 Å", "La2": "5 Sn (2 at 3.33, 2 at 3.40 and 1 at 3.41 Å), 7 Mg at 3.48 to 3.70 Å and 2 La at 4.13 Å [1 more Sn at 4.01 Å]", "Mg1": "4 Sn at 3.09 Å, 4 Mg at 3.22 Å and 4 La (2 at 3.57 and 2 at 3.78 Å)", "Mg2": "4 Sn (2 at 2.79, 1 at 2.96 and 1 at 3.06 Å), 2 Mg at 3.46 Å and 3 La (2 at 3.48 and 1 at 3.75 Å)", "Mg3": "4 Sn (2 at 2.92, 1 at 2.94 and 1 at 2.95 Å), 3 Mg at 3.22 Å and 3 La (1 at 3.67 and 2 at 3.70 Å)", "Mg4": "4 Sn (1 at 2.87, 1 at 2.99 and 2 at 3.04 Å), 4 Mg (1 at 3.16, 1 at 3.22 and 2 at 3.46 Å) and 3 La (1 at 3.55 and 2 at 3.92 Å)", "Sn1 and Sn3": "5 Mg at 2.92 to 3.09 Å and 4 La at 3.33 to 3.50 Å", "Sn2": "4 Mg (2 at 2.79, 1 at 2.87 and 1 at 2.99 Å) and 3 La (2 at 3.32 and 1 at 3.37 Å) [1 more La at 4.01 Å]"}, "shortest_distances_of_other_pairs_Å": {"Sn–Sn": 3.96}, "lowest_mixture_of_other_formulas": [{"formula": "La4Mg5Sn6", "space_group": "Cmc2_1", "share_of_atoms": 0.882, "formation_energy_eV_per_atom": -0.69, "structure_is_from": "Alexandria"}, {"formula": "Mg", "share_of_atoms": 0.118}], "energy_above_that_mixture_meV_per_atom": -14}, "structure": {"cell": {"a": 17.7, "b": 4.745, "c": 13.227, "beta": 122.32}, "sites": [["La", "4i", 0.1262, 0, 0.3382], ["La", "4i", 0.234, 0, 0.1152], ["Mg", "2a", 0, 0, 0], ["Mg", "4i", 0.1897, 0, 0.6578], ["Mg", "4i", 0.4356, 0, 0.1015], ["Mg", "4i", 0.4596, 0, 0.3608], ["Sn", "4i", 0.1071, 0, 0.8099], ["Sn", "4i", 0.3502, 0, 0.4719], ["Sn", "4i", 0.3816, 0, 0.8484]], "relaxed_in": "r²SCAN", "before_relaxation": {"source": "a guess, made by putting other elements into another crystal's structure, and relaxing or resizing it with learned potentials", "space_group": "C2/m", "cell": {"a": 17.639, "b": 4.735, "c": 13.241, "beta": 122.45}, "sites": [["La", "4i", 0.1263, 0, 0.3383], ["La", "4i", 0.234, 0, 0.116], ["Mg", "2a", 0, 0, 0], ["Mg", "4i", 0.1886, 0, 0.6565], ["Mg", "4i", 0.4379, 0, 0.1043], ["Mg", "4i", 0.461, 0, 0.3622], ["Sn", "4i", 0.1067, 0, 0.8108], ["Sn", "4i", 0.3495, 0, 0.4703], ["Sn", "4i", 0.381, 0, 0.8496]]}}, "notes_on_the_results": {"notes": ["The relaxed crystal is itself among the listed phases, one built by analogy with a form of La₄Mg₇Ge₆.", "The magnetic order is undecided, since the lowest states are too close to rank with confidence. DFT often gives a metal weak moments that the real one lacks, so this one's may not be real."]}, "run_times": {"relaxation_and_ground_state": ["The learned potential PET-MAD, first guess at the structure, which DFT may not use (17 atoms): 17 s on 4 vCPUs (AMD EPYC).", "r²SCAN single point (17 atoms, 20 k-points, spin-polarised): 41 s on 4 vCPUs (AMD EPYC).", "r²SCAN single point, 12 runs: from 6 s (17 atoms, 81 k-points, light settings) to 54 s (17 atoms, 225 k-points, spin-polarised) on 16 vCPUs (AMD EPYC), summing to 4.7 min.", "r²SCAN relaxation (17 atoms, 108 k-points, 8 steps): 31 s on 16 vCPUs (AMD EPYC).", "r²SCAN single point with band energies (17 atoms, 225 k-points, bands at 156 k-points, spin-polarised): 1.8 min on 16 vCPUs (AMD EPYC).", "r²SCAN single point with density of states (17 atoms, 54 k-points, 432-point k-mesh for the density of states, spin-polarised): 40 s on 16 vCPUs (AMD EPYC).", "r²SCAN+SOC single point with density of states (17 atoms, 54 k-points, 432-point k-mesh for the density of states): 3.4 min on 16 vCPUs (AMD EPYC).", "Together these used 3.0 vCPU-hours."]}}